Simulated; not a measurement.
{"formula": "V2GeC", "space_group": "P6_3/mmc", "property": "a first look at the phonon spectrum and its stability", "method": {"name": "harmonic phonons in a learned potential, starting from the crystal as relaxed in r²SCAN", "program": "the learned potential PET-MAD", "settings": {"potential": "PET-MAD"}, "run_in": "PET-MAD", "by_quantity": ["standard entropy: PET-MAD, harmonic, on a structure that the potential relaxed and DFT didn't, at 298 K", "heat capacity: PET-MAD, harmonic, at constant volume, on a structure that the potential relaxed and DFT didn't, at 298 K", "highest phonon at Γ without LO–TO splitting: PET-MAD, harmonic, on a structure that the potential relaxed and DFT didn't"], "in_general": "The potential, and not DFT, relaxes the crystal. Force constants come from moving each atom in a supercell. A potential has no electric fields or spins, so the LO–TO splitting is missing. In PET-MAD, 14 of 217 non-magnetic crystals known at room temperature have imaginary modes, and nine in ten of the stable ones' entropies lie within 8% of measured ones (CRC Handbook; Robie and Hemingway, 1995). The potential gives the forces, and no DFT is run. Our own scripts relax the crystal, and find the force constants and frequencies at the calculated wavevectors. phonopy interpolates, and the scripts sum over its modes."}, "notes": ["Dispersion: every mode's frequency in cm⁻¹ along three lines from Γ, in the reciprocal axes of the conventional cell, up to the wave that doubles the primitive cell. A point with * is interpolated."], "values": {"has_no_imaginary_phonon_by_a_learned_potential": true, "lowest_optical_phonon_at_Γ_(negative_if_imaginary)_by_a_learned_potential_in_cm⁻¹": 110, "highest_phonon_at_Γ_without_the_LO_shift_by_a_learned_potential_in_cm⁻¹": 663, "lowest_phonon_among_the_waves_that_double_the_cell_(negative_if_imaginary)_by_a_learned_potential_in_cm⁻¹": 61, "most_imaginary_phonon_(negative_or_0_if_there_is_none)_by_a_learned_potential_in_cm⁻¹": 0, "top_of_the_phonon_spectrum_by_a_learned_potential_in_cm⁻¹": 679, "mean_phonon_frequency_by_a_learned_potential_in_cm⁻¹": 318, "ratio_of_the_lowest_phonon_gap's_upper_edge_to_its_lower_(1_if_there_is_no_gap)_by_a_learned_potential": 1.12, "zero-point_energy_by_a_learned_potential_in_meV_per_atom": 59.1, "vibrational_entropy_at_298_K_by_a_learned_potential_in_J/(K·mol_of_atoms)": 21.6, "harmonic_heat_capacity_at_298_K_by_a_learned_potential_in_J/(K·mol_of_atoms)": 20.0}, "structure": {"cell": {"a": 3.001, "c": 12.031}, "sites": [["V", "4f", "1/3", "2/3", 0.5888], ["Ge", "2c", "1/3", "2/3", 0.25], ["C", "2a", 0, 0, 0]], "relaxed_in": "r²SCAN", "starting_structure": "a calculated one from the Materials Project"}, "notes_on_the_results": {"notes": ["Harmonic phonons in the learned potential PET-MAD, which learned r²SCAN, from moving each atom in a supercell at least 11 Å across. The potential itself relaxed the crystal, to 11.80 Å³ per atom, and every value here is for that structure, which DFT didn't relax.", "Stability: no mode is imaginary at the wavevectors that were calculated, and the interpolation finds none between them, though it can miss a weak instability to a uniform strain.", "At Γ the optical modes are at 110 (×2), 112 (×2), 116, 152 (×2), 170, 242, 253 (×2), 255 (×2), 319, 339, 596, 598, 660 (×2) and 663 (×2) cm⁻¹. The whole spectrum's top is 679 cm⁻¹.", "On the zone's boundary, where a wave doubles the cell, the lowest mode at each point is 61 cm⁻¹ at A, 126 cm⁻¹ at M and 126 cm⁻¹ at L. The softest has 52% of its kinetic energy on V and 42% on Ge, and moves the atoms mostly perpendicular to c.", "Branches, with each element's share of their kinetic energy: 16 from 0 to 285 cm⁻¹ (60% V, 37% Ge); 2 from 319 to 339 cm⁻¹ (98% V); 2 from 566 to 598 cm⁻¹ (91% C); 4 from 655 to 679 cm⁻¹ (93% C). The widest gap between them spans 227 cm⁻¹. The lowest gap runs from 285 to 319 cm⁻¹, and the frequency of its upper edge is 1.12 times that of its lower edge.", "The mean frequency is 318 cm⁻¹. By element it is 255 for V, 159 for Ge and 602 for C. At 298 K the root-mean-square displacement along one axis, averaged over all directions, is 0.063 Å for V, 0.076 Å for Ge and 0.067 Å for C.", "The zero-point energy is 59.1 meV per atom, and the vibrational free energy, with it, is 29 meV per atom at 298 K, −65 at 600 K and −246 at 1000 K. At 298 K the entropy is 21.6 and the heat capacity at constant volume 20.0 J/(K·mol of atoms), which is 80% of 3R. These leave out anharmonicity, thermal expansion and any part of the electrons or spins.", "Along (ζ, 0, 0), ζ = 0: 0 (×3), 110 (×2), 112 (×2), 116, 152 (×2), 170, 242, 253 (×2), 255 (×2), 319, 339, 596, 598, 660 (×2), 663 (×2); ζ = 1/8*: 55, 67, 73, 99, 110, 117, 132, 158, 164, 165, 202, 219, 253, 254, 259, 272, 321, 335, 594, 595, 659, 661, 661, 663; ζ = 1/4: 74, 97, 114, 136, 148, 151, 172, 180, 198, 203, 207, 245, 251, 252, 264, 284, 327, 328, 587 (×2), 656, 658, 665, 665; ζ = 3/8*: 115, 119, 122, 150, 169, 189, 206, 207, 212, 231, 237, 245, 249, 260, 272, 282, 330, 333, 576, 576, 655, 657, 672, 673; ζ = 1/2: 126, 126, 138, 143, 175, 198, 224, 232, 237, 237, 242, 244 (×2), 246, 278, 280, 332, 334, 570, 571, 655, 656, 675, 679.", "Along (ζ, ζ, 0), ζ = 0: as above; ζ = 1/6*: 83, 108, 115, 150, 157, 158, 183, 191, 196, 214, 217, 249, 255, 259, 263, 283, 325, 329, 583, 584, 657, 658, 665, 666; ζ = 1/4: 116, 128, 137, 145, 185, 185, 214, 222, 226, 229, 234, 254, 264, 265, 268, 276, 325, 330, 571, 573, 659, 660, 669, 671; ζ = 1/3*: 136 (×2), 137, 140, 190 (×2), 230 (×2), 231, 232, 247 (×2), 269 (×2), 269 (×2), 323, 326, 566, 569, 666 (×2), 666 (×2); ζ = 1/2: 126, 126, 138, 143, 175, 198, 224, 232, 237, 237, 242, 244 (×2), 246, 278, 280, 332, 334, 570, 571, 655, 656, 675, 679.", "Along (0, 0, ζ), ζ = 0: as above; ζ = 1/8*: 16 (×2), 17, 100 (×2), 111, 121 (×2), 152 (×2), 175, 239, 253 (×2), 255 (×2), 320, 338, 596, 598, 660 (×2), 663 (×2); ζ = 1/4*: 31 (×2), 35, 88 (×2), 99, 129 (×2), 150 (×2), 185, 233, 253 (×2), 255 (×2), 323, 337, 596, 598, 660 (×2), 662 (×2); ζ = 3/8*: 47 (×2), 52, 75 (×2), 85, 136 (×2), 147 (×2), 198, 223, 254 (×2), 254 (×2), 327, 334, 597, 597, 661 (×2), 662 (×2); ζ = 1/2: 61 (×4), 69 (×2), 142 (×4), 211 (×2), 254 (×4), 331 (×2), 597 (×2), 661 (×4)."]}, "run_times": {"this_calculation": ["The learned potential PET-MAD, relaxation, and finite-displacement phonons in a supercell (256 atoms, 48 displacements): 37 s on 4 vCPUs (Intel Xeon).", "phonopy, phonon spectrum and thermal properties from given force constants (8 atoms): 1 s on 4 vCPUs (Intel Xeon).", "phonopy, phonon dispersion from given force constants (8 atoms): 2 s on 4 vCPUs (Intel Xeon).", "Together these used 2.7 vCPU-minutes."]}}